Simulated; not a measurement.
{"material": "amorphous SiO₂/largely crystalline HfO₂ with an oxide layer of 75% Sr and 25% Sc", "family": "dipole layers between amorphous silica and largely crystalline hafnia", "design": {"dopant": "Sc", "codopant": "Sr", "share": 75}, "added_cations_1e14_per_cm2": {"Sc": 1.81, "Sr": 5.44}, "method": "Learned potentials made this structure. NEP89 quenched the two films, and PET-MAD relaxed them, and then, with every mass set to 25 u, melted the middle of the stack at 5000 K, held it at 3200 K for 4.5 ps, cooled it to 1400 K in 9 ps and then to 100 K, and relaxed it. r²SCAN at 500 eV (PAW, Γ point, dipole correction) then relaxed it for up to 12 steps, towards 0.12 eV/Å. Atoms tagged 0 stayed where the potentials put them, and those tagged 2 moved as one body. The undoped stacks' and crystalline oxides' values were calculated beforehand in the DFT code, with the same PAW files. A threshold shift is the vacuum step of a blank, which is the same stack with a layer of HfO₂, less this stack's.", "check_against_measurements": "This method missed its check: for six elements, differences between mean shifts were 0.32 V off, where 0.25 was allowed and predicting no change gives 0.44. That supports a large change's direction, and not its size. The other quantities are unchecked. Measured with Sc alone, in other stacks: −0.05 V for a whole film of its oxide, with fixed charge taken out (Adachi et al., ECS Transactions 11(4), 157, 2007). Measured with Sr alone, in other stacks: the most negative of five caps of unknown dose (Kirsch et al., Applied Physics Letters, 2008), whose shifts were 0.25 to 0.6 V in size (Sivasubramani et al., VLSI Symposium 2007).", "limits": "There is no silicon channel, gate metal or fixed charge, and the layer was put at the interface by hand. The potentials have no explicit long-range electrostatics. PET-MAD's energies favour large dipoles more than r²SCAN's do, so it probably exaggerates differences between layers. The slab's free faces can set its gap. The melt's height is fixed by an assumed volume for each oxide, which the added thickness mostly repeats.", "note": "This is one small glass. Its step scatters from glass to glass by 0.6 to 1.2 V, depending on the layer, so only the mean of many is a prediction. A state's shares are as the DFT code divides it among the atoms, and another division would give other shares.", "zero_of_the_shifts": "The blank only adds HfO₂ to HfO₂, which should shift nothing, yet its vacuum step lies 0.26 ± 0.05 V from that of the stack with no layer, for an unknown cause. So the zero of these shifts is unsure by about that much, and those from the blank were mostly more negative than the measured ones.", "threshold_shift_of_all_cells_V": {"mean": -0.955, "standard_error": 0.077, "cells": 127, "mean_from_the_stack_with_no_layer": -0.691}, "r2SCAN": {"vacuum_step_hafnia_less_silica_eV": -0.051, "slab_gap_eV": 4.056, "highest_filled_state_shares": {"Si": 0.0, "O": 0.93, "Hf": 0.06, "Sr": 0.0, "Sc": 0.01}, "lowest_empty_state_shares": {"Si": 0.36, "O": 0.62, "Hf": 0.0, "Sr": 0.02, "Sc": 0.0}, "threshold_shift_V": -0.57, "largest_force_left_eV_per_angstrom": 0.11, "dopants": {"Sc": {"effective_coordination_number": 5.08, "oxygen_bond_angstrom": 2.086, "share_of_its_oxygens_on_Si": 0.67, "share_of_its_oxygens_on_Hf": 0.42}, "Sr": {"effective_coordination_number": 5.55, "oxygen_bond_angstrom": 2.547, "share_of_its_oxygens_on_Si": 0.74, "share_of_its_oxygens_on_Hf": 0.39}}, "Si_O_Si_bridges": 40, "oxygens_on_one_Si": 16, "O_O_bonds": 0}, "structure_from_the_learned_potentials": {"cell_angstrom": [10.5, 10.5, 29.0], "elements": "Si O O Si Si O O O O Si O O O Si O Si O Si O O O O Si O Si Si Si Si O O Si O O O Si Si Si Si O O O O Si O O O Si O O O O O O O O Si O O O O O O O O O Si O Si O Si O Si O O O Hf O O Hf O Hf Hf Hf O O Hf Hf O Hf O O O Hf O Hf O O O O O Hf Hf O O Hf O Hf O O O O O O Hf Hf O O Hf O O O O O Hf O Hf O O O Hf O Hf O O O Hf Hf O O Hf O O O O O O Sr Sr Sr Sr O Sc O Sr O O O O O Sr Sc", "tags": "01111010111010101101110001110011001101001000010100111111110111100010000121221121212121122221121111212221221111211112212212112222221221121211212111111111111111111", "positions_angstrom": [[6.169, 8.598, 8.518], [1.375, 8.934, 13.042], [9.589, 3.105, 9.792], [9.776, 10.078, 11.028], [8.074, 6.059, 11.848], [3.147, 6.063, 6.759], [3.469, 5.11, 10.534], [7.966, 6.501, 6.016], [5.303, 8.43, 9.923], [5.927, 7.078, 16.806], [3.545, 2.479, 14.737], [3.481, 0.656, 8.179], [1.07, 6.602, 14.239], [1.668, 5.991, 7.449], [3.146, 9.561, 11.146], [1.436, 3.488, 6.15], [2.468, 0.76, 13.128], [1.957, 10.104, 12.089], [7.749, 8.847, 8.71], [0.768, 0.167, 11.211], [5.084, 0.623, 10.22], [1.837, 6.846, 11.62], [9.06, 3.06, 6.496], [9.16, 4.525, 7.14], [2.323, 1.757, 8.367], [10.184, 3.888, 11.104], [5.958, 3.834, 12.47], [2.022, 5.85, 10.378], [2.502, 4.258, 5.137], [5.231, 5.897, 5.359], [8.722, 7.793, 9.482], [9.412, 5.264, 11.472], [0.892, 1.212, 8.888], [1.892, 6.64, 8.929], [4.76, 9.602, 10.955], [2.365, 2.343, 13.616], [6.396, 6.218, 6.503], [1.959, 7.393, 13.15], [6.425, 4.864, 7.44], [9.197, 1.808, 7.529], [6.765, 2.562, 13.117], [5.918, 7.503, 7.359], [6.14, 3.351, 6.863], [2.119, 2.193, 6.814], [5.834, 2.175, 7.933], [2.984, 2.71, 9.548], [3.899, 4.96, 5.787], [6.813, 5.017, 11.76], [10.445, 3.09, 5.556], [4.702, 3.563, 6.114], [3.428, 7.491, 13.792], [2.608, 3.182, 12.245], [1.045, 4.562, 10.494], [8.938, 10.241, 12.37], [2.677, 0.775, 16.672], [3.473, 3.519, 10.886], [5.028, 3.186, 11.26], [9.077, 0.588, 9.897], [7.493, 2.953, 5.981], [5.18, 4.449, 13.714], [7.811, 7.086, 10.616], [9.87, 8.627, 10.269], [1.099, 2.63, 14.626], [9.209, 6.753, 8.347], [0.376, 6.528, 6.529], [5.028, 0.92, 8.597], [8.197, 6.652, 13.321], [9.854, 1.72, 9.012], [5.696, 10.062, 8.097], [9.309, 6.097, 6.899], [1.32, 4.409, 7.51], [7.192, 4.379, 16.551], [7.452, 10.203, 22.045], [5.674, 8.777, 20.302], [2.198, 2.468, 23.811], [5.702, 3.839, 22.336], [9.895, 5.708, 16.603], [2.655, 7.151, 17.991], [3.954, 6.423, 23.438], [4.138, 9.41, 18.114], [2.202, 3.838, 22.338], [5.838, 10.278, 17.511], [9.201, 9.089, 22.338], [5.712, 3.519, 20.266], [5.704, 5.278, 23.862], [7.49, 2.685, 19.677], [4.013, 7.736, 19.58], [7.45, 7.677, 21.854], [0.454, 6.424, 23.438], [0.449, 7.676, 21.854], [9.202, 7.719, 23.811], [6.113, 8.57, 16.153], [2.218, 2.723, 16.518], [5.703, 0.028, 23.861], [9.365, 10.249, 18.104], [8.901, 6.563, 19.271], [0.83, 5.732, 19.323], [2.133, 8.653, 20.065], [2.199, 7.718, 23.813], [5.507, 9.655, 12.356], [2.201, 9.088, 22.34], [7.453, 6.424, 23.437], [3.946, 7.676, 21.855], [10.115, 2.996, 12.412], [0.452, 1.175, 23.436], [0.452, 10.202, 22.048], [2.114, 9.63, 17.734], [0.697, 0.524, 18.376], [9.232, 3.713, 20.198], [9.241, 8.951, 20.208], [0.448, 2.426, 21.852], [2.009, 8.737, 15.966], [3.501, 3.143, 18.049], [0.32, 7.624, 19.717], [9.73, 4.903, 18.331], [9.202, 0.027, 23.861], [3.945, 2.426, 21.852], [2.608, 5.026, 18.599], [0.453, 4.953, 22.048], [2.202, 0.027, 23.862], [2.324, 4.818, 16.518], [5.699, 2.469, 23.807], [5.725, 0.841, 15.862], [7.446, 7.921, 19.708], [2.204, 5.276, 23.863], [3.952, 1.175, 23.436], [9.199, 2.469, 23.807], [3.952, 4.952, 22.048], [5.699, 7.719, 23.81], [9.202, 3.84, 22.336], [5.851, 1.3, 18.936], [7.452, 1.176, 23.434], [3.951, 10.202, 22.048], [2.516, 1.077, 19.894], [5.962, 7.128, 18.429], [5.701, 9.09, 22.337], [4.104, 2.245, 19.723], [7.447, 2.428, 21.851], [4.019, 5.803, 19.672], [0.758, 2.072, 19.714], [9.203, 5.278, 23.861], [8.944, 1.326, 19.297], [7.453, 4.955, 22.046], [7.493, 9.41, 18.32], [7.842, 3.999, 18.036], [2.23, 3.612, 20.211], [3.916, 9.923, 14.765], [9.92, 8.062, 15.522], [5.733, 6.826, 13.814], [7.094, 0.966, 11.466], [0.678, 3.245, 17.992], [5.598, 2.731, 15.014], [5.696, 3.813, 16.584], [9.93, 4.808, 14.312], [7.999, 3.582, 15.391], [7.124, 6.033, 16.314], [4.606, 6.543, 16.08], [9.224, 10.427, 16.182], [0.142, 8.586, 17.955], [9.152, 1.497, 14.304], [2.66, 6.757, 15.913]]}, "structure_after_r2SCAN": {"cell_angstrom": [10.5, 10.5, 29.0], "elements": "Si O O Si Si O O O O Si O O O Si O Si O Si O O O O Si O Si Si Si Si O O Si O O O Si Si Si Si O O O O Si O O O Si O O O O O O O O Si O O O O O O O O O Si O Si O Si O Si O O O Hf O O Hf O Hf Hf Hf O O Hf Hf O Hf O O O Hf O Hf O O O O O Hf Hf O O Hf O Hf O O O O O O Hf Hf O O Hf O O O O O Hf O Hf O O O Hf O Hf O O O Hf Hf O O Hf O O O O O O Sr Sr Sr Sr O Sc O Sr O O O O O Sr Sc", "tags": "01111010111010101101110001110011001101001000010100111111110111100010000121221121212121122221121111212221221111211112212212112222221221121211212111111111111111111", "positions_angstrom": [[6.169, 8.598, 8.518], [1.468, 8.923, 12.965], [9.66, 3.146, 9.711], [9.855, 10.077, 11.01], [8.319, 6.028, 11.724], [3.147, 6.063, 6.759], [3.635, 5.146, 10.388], [7.966, 6.501, 6.016], [5.315, 8.402, 9.912], [6.455, 7.246, 16.532], [3.944, 2.469, 14.51], [3.481, 0.656, 8.179], [1.421, 6.64, 14.206], [1.668, 5.991, 7.449], [3.174, 9.55, 11.06], [1.436, 3.488, 6.15], [2.654, 0.768, 13.038], [2.041, 10.125, 12.057], [7.749, 8.847, 8.71], [0.824, 0.218, 11.229], [5.108, 0.615, 10.217], [1.958, 6.799, 11.57], [9.06, 3.06, 6.496], [9.16, 4.525, 7.14], [2.323, 1.757, 8.367], [10.334, 3.928, 10.978], [6.177, 3.871, 12.29], [2.15, 5.822, 10.327], [2.502, 4.258, 5.137], [5.231, 5.897, 5.359], [8.768, 7.833, 9.461], [9.682, 5.399, 11.17], [0.892, 1.212, 8.888], [1.892, 6.64, 8.929], [4.781, 9.592, 10.916], [2.68, 2.367, 13.495], [6.396, 6.218, 6.503], [2.189, 7.435, 13.047], [6.425, 4.864, 7.44], [9.197, 1.808, 7.529], [6.924, 2.588, 12.978], [5.918, 7.503, 7.359], [6.14, 3.351, 6.863], [2.119, 2.193, 6.814], [5.834, 2.175, 7.933], [3.099, 2.729, 9.454], [3.899, 4.96, 5.787], [7.139, 4.921, 11.523], [10.445, 3.09, 5.556], [4.702, 3.563, 6.114], [3.699, 7.605, 13.532], [2.843, 3.196, 12.121], [1.266, 4.467, 10.412], [9.018, 10.177, 12.352], [3.069, 0.892, 16.495], [3.658, 3.555, 10.754], [5.225, 3.232, 11.085], [9.104, 0.608, 9.922], [7.493, 2.953, 5.981], [5.455, 4.591, 13.509], [7.895, 7.18, 10.648], [9.962, 8.679, 10.165], [1.451, 2.743, 14.496], [9.209, 6.753, 8.347], [0.376, 6.528, 6.529], [5.028, 0.92, 8.597], [8.476, 6.534, 13.216], [9.854, 1.72, 9.012], [5.696, 10.062, 8.097], [9.309, 6.097, 6.899], [1.32, 4.409, 7.51], [7.629, 4.529, 16.377], [8.018, 10.337, 21.807], [6.233, 8.914, 20.058], [2.765, 2.601, 23.573], [6.269, 3.973, 22.097], [10.323, 5.764, 16.417], [3.219, 7.267, 17.76], [4.52, 6.556, 23.2], [4.678, 9.554, 17.84], [2.768, 3.971, 22.1], [6.397, 10.388, 17.289], [9.768, 9.223, 22.1], [6.252, 3.654, 20.026], [6.271, 5.411, 23.624], [8.019, 2.797, 19.461], [4.579, 7.866, 19.344], [8.017, 7.811, 21.616], [1.02, 6.558, 23.2], [1.015, 7.81, 21.616], [9.768, 7.852, 23.573], [6.715, 8.73, 15.897], [2.634, 2.835, 16.355], [6.27, 0.161, 23.623], [9.898, 10.356, 17.962], [9.443, 6.66, 19.073], [1.384, 5.847, 19.056], [2.681, 8.77, 19.802], [2.765, 7.851, 23.575], [5.563, 9.629, 12.301], [2.767, 9.222, 22.101], [8.02, 6.558, 23.199], [4.513, 7.81, 21.617], [10.222, 3.092, 12.315], [1.018, 1.308, 23.198], [1.018, 10.335, 21.81], [2.619, 9.722, 17.55], [1.23, 0.567, 18.318], [9.784, 3.822, 19.969], [9.78, 9.062, 19.971], [1.014, 2.559, 21.614], [2.489, 8.853, 15.767], [3.995, 3.23, 17.813], [0.863, 7.72, 19.499], [10.242, 4.988, 18.156], [9.768, 0.161, 23.623], [4.512, 2.559, 21.614], [3.183, 5.156, 18.378], [1.02, 5.087, 21.81], [2.769, 0.16, 23.624], [2.837, 4.93, 16.313], [6.266, 2.602, 23.569], [6.211, 1.004, 15.674], [7.986, 8.021, 19.474], [2.771, 5.41, 23.625], [4.519, 1.308, 23.198], [9.766, 2.602, 23.569], [4.519, 5.086, 21.81], [6.266, 7.852, 23.572], [9.769, 3.973, 22.098], [6.412, 1.427, 18.7], [8.019, 1.309, 23.196], [4.518, 10.335, 21.81], [3.091, 1.22, 19.72], [6.467, 7.288, 18.16], [6.268, 9.223, 22.099], [4.666, 2.373, 19.484], [8.014, 2.562, 21.613], [4.588, 5.938, 19.446], [1.326, 2.183, 19.535], [9.77, 5.411, 23.623], [9.439, 1.438, 19.095], [8.019, 5.088, 21.808], [8.044, 9.492, 18.091], [8.34, 4.098, 17.814], [2.785, 3.752, 19.969], [4.321, 10.089, 14.639], [10.272, 8.127, 15.413], [6.009, 7.007, 13.504], [7.142, 0.874, 11.489], [1.152, 3.301, 17.778], [5.971, 2.908, 14.897], [6.102, 4.059, 16.431], [10.28, 4.863, 14.182], [8.31, 3.657, 15.184], [7.641, 6.171, 16.113], [5.113, 6.786, 15.779], [9.725, 10.553, 16.042], [0.665, 8.664, 17.737], [9.408, 1.551, 14.213], [3.121, 6.877, 15.719]]}, "run_times": ["melt and quench of 2 cells with the learned potential PET-MAD, 64 runs (161 atoms): 1,983 to 5,101 s each on 4 vCPUs (AMD EPYC, Intel Xeon).", "r²SCAN relaxation, 127 runs (161 atoms): 94 to 748 s each on 16 vCPUs (AMD EPYC, Intel Xeon).", "HSE06 single point, 4 runs (161 atoms): 388 to 964 s each on 16 vCPUs (AMD EPYC, Intel Xeon)."]}